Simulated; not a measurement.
{"material": "AlN with Mg on 16.7% of the cation sites and Si on 16.7% of the cation sites, stress-free", "wanted": "its permittivity, stiffness and piezoelectric constants", "series": ["AlN with 8 Mg on cation sites and 8 X on cation sites, in a cell of 48 formula units, stress-free: the element X changes", "AlN with n Mg on cation sites and n Si on cation sites, in a cell of 48 formula units, stress-free: the number n changes", "AlN with 8 X on cation sites and 8 Si on cation sites, in a cell of 48 formula units, stress-free: the element X changes"], "method": "Plane-wave PAW DFT in our DFT code, at 0 K, in a neutral periodic cell of 48 formula units, Al32Mg8Si8N48, with a smooth cutoff centred at 570 eV (510 in HSE06). Structures were searched with the learned potential PET-MAD, and relaxed on the forces of r²SCAN+rVV10. The cations are in one fixed quasi-random arrangement. The cell's a and c are relaxed, and it keeps its hexagonal shape. Values in r²SCAN, PBEsol, LDA and HSE06 are each relaxed again in that functional, on its own lattice. Gaps are between the last filled and the first empty level on four k-points that include Γ, after a search for lower electronic states. Optical permittivities and Born charges are by perturbation theory, on k-points that our DFT code refines. The ions' harmonic response, the stiffness and the Berry phases are by finite differences on the k-point (¼, ¼, ¼), and in HSE06 on those four points.", "definitions": "Permittivities are relative and at fixed strain, stiffnesses are at fixed field, and piezoelectric constants are the proper ones. All are those of one domain, with no part from moving walls, hopping defects or a change of phase. Axis 3 is c, from a cation to the anion that it bonds along c, and the tensors are averaged about it. d33f = e33/C33 and e31f = e31 − e33·C13/C33 are a clamped film's, kt² = e33²/(e33² + ε₀·ε33·C33), and the sound speed is the longitudinal one at open circuit. The effective polar frequency is that at which one vibration with all the Born charges' strength would give the ions' part of the permittivity. The shifts are means along axis 3, for a field or a strain along it, and linearity is tested only there. Coordinations are Hoppe's effective ones.", "known_errors": ["Mean errors of r²SCAN+rVV10 against measurements at room temperature, with marks that were set beforehand: undoped wurtzites' stiffness, 5% on 15 values (mark 10%); undoped wurtzites' piezoelectric constants, 17% on 6 values (mark 20%); undoped wurtzites' static permittivity, 8% on 5 values (mark 15%); AlScN's stiffness, 5% on 14 values (mark 10%) and 8% on 6 changes with doping (mark 50%); AlScN's piezoelectric constants e, 10% on 11 values (mark 20%) and 22% on 2 changes with doping (mark 50%); AlScN's piezoelectric constants d, 13% on 7 values (mark 30%); d33 in wurtzite alloys other than AlScN, 57% on 4 values (mark 30%), which misses; their gain in d33, 37% on 6 changes with doping (mark 50%); AlN alloys' coupling, 36% on 7 values (mark 30%) and 65% on 2 changes with doping (mark 50%), which misses; AlN alloys' sound speed, 6% on 5 values (mark 7%) and 20% on 3 changes with doping (mark 50%); AlN alloys' static permittivity, 19% on 8 values (mark 20%); wurtzites' optical permittivity, 12% on 11 values (mark 10%) and 37% on 5 changes with doping (mark 50%), which misses.", "For AlN and its alloys alone, the sizes were off by these amounts: static permittivity −35 to +15% (9 values); constants e −13 to +24% (14 values); constants d −22 to +28% (9 values); coupling −4 to +94% (7 values); stiffness −16 to +14% (19 values); optical permittivity −6 to −3% (3 values).", "Most alloys' measured values are films' or resonators', and laboratories differ by up to about half, so that error may not all be the method's. Strained films, GaN's piezoelectric constants and hosts other than AlN, GaN and ZnO weren't checked against measurements.", "Against denser k-meshes, in three alloys, the semilocal permittivities, stiffnesses and e33 moved by 0.2% at most, and the shears' e by under 2%.", "In 8 polar cells VASP, along our DFT code's patterns of shifts, differed on average by 12.6% in the ions' part of ε33, 1.2% in e33 and 0.3% in C33.", "In 12 nitride alloys, the standard deviation between two or three quasi-random arrangements was 0 to 8% in e33, 1 to 12% in d33f and 0 to 5% in ε33."], "phases": {"wurtzite": {"static_permittivity_33": {"r²SCAN+rVV10": 9.38, "r²SCAN": 9.41, "PBEsol": 10.06, "LDA": 9.78, "HSE06": 9.36}, "static_permittivity_11": {"r²SCAN+rVV10": 8.09, "r²SCAN": 8.11, "PBEsol": 8.64, "LDA": 8.41, "HSE06": 8.05}, "optical_permittivity_33": {"r²SCAN+rVV10": 4.42, "r²SCAN": 4.4, "PBEsol": 4.83, "LDA": 4.73, "HSE06": 4.33}, "optical_permittivity_11": {"r²SCAN+rVV10": 4.24, "r²SCAN": 4.22, "PBEsol": 4.6, "LDA": 4.51, "HSE06": 4.16}, "e33_C_per_m2": {"r²SCAN+rVV10": 1.44, "r²SCAN": 1.39, "PBEsol": 1.51, "LDA": 1.58, "HSE06": 1.45}, "e31_C_per_m2": {"r²SCAN+rVV10": -0.58, "r²SCAN": -0.56, "PBEsol": -0.61, "LDA": -0.64, "HSE06": -0.58}, "e15_C_per_m2": {"r²SCAN+rVV10": -0.31, "r²SCAN": -0.29, "PBEsol": -0.34, "LDA": -0.36, "HSE06": -0.31}, "d33_pm_per_V": {"r²SCAN+rVV10": 5.5, "r²SCAN": 5.3, "PBEsol": 6.5, "LDA": 6.5, "HSE06": 5.6}, "d31_pm_per_V": {"r²SCAN+rVV10": -2.3, "r²SCAN": -2.2, "PBEsol": -2.7, "LDA": -2.7, "HSE06": -2.3}, "d15_pm_per_V": {"r²SCAN+rVV10": -2.7, "r²SCAN": -2.6, "PBEsol": -3.3, "LDA": -3.3, "HSE06": -2.8}, "d33f_pm_per_V": {"r²SCAN+rVV10": 4.15, "r²SCAN": 4.01, "PBEsol": 4.72, "LDA": 4.71, "HSE06": 4.19}, "e31f_C_per_m2": {"r²SCAN+rVV10": -1.01, "r²SCAN": -0.97, "PBEsol": -1.1, "LDA": -1.16, "HSE06": -1.03}, "thickness_coupling_kt2_percent": {"r²SCAN+rVV10": 6.7, "r²SCAN": 6.3, "PBEsol": 7.4, "LDA": 7.9, "HSE06": 6.8}, "C33_GPa": {"r²SCAN+rVV10": 348, "r²SCAN": 347, "PBEsol": 321, "LDA": 336, "HSE06": 345}, "C11_GPa": {"r²SCAN+rVV10": 375, "r²SCAN": 373, "PBEsol": 347, "LDA": 365, "HSE06": 374}, "C12_GPa": {"r²SCAN+rVV10": 133, "r²SCAN": 130, "PBEsol": 129, "LDA": 136, "HSE06": 133}, "C13_GPa": {"r²SCAN+rVV10": 105, "r²SCAN": 103, "PBEsol": 104, "LDA": 110, "HSE06": 106}, "C44_GPa": {"r²SCAN+rVV10": 114, "r²SCAN": 114, "PBEsol": 103, "LDA": 107, "HSE06": 114}, "sound_speed_along_c_km_per_s": {"r²SCAN+rVV10": 10.75, "r²SCAN": 10.73, "PBEsol": 10.4, "LDA": 10.55, "HSE06": 10.72}, "gap_eV": {"r²SCAN+rVV10": 3.49, "r²SCAN": 3.49, "PBEsol": 2.83, "LDA": 3.07, "HSE06": 4.31}, "lattice_constants_A": {"r²SCAN+rVV10": [3.116, 4.983], "r²SCAN": [3.12, 4.991], "PBEsol": [3.126, 4.994], "LDA": [3.1, 4.954], "HSE06": [3.117, 4.98]}, "what_explains_them_in_r²SCAN+rVV10": {"c_over_a": 1.599, "mean_u": 0.3819, "least_and_most_buckling_of_a_column_A": [0.43, 0.71], "volume_per_cation_site_A3": 20.96, "density_g_per_cm3": 3.227, "by_element": {"Al": {"coordination": 3.9, "bond_A": 1.884, "bader_charge_e": 2.5, "born_charge_11_33_e": [2.55, 2.7], "shift_against_N_pm_per_MV_per_cm": 0.22, "shift_against_N_pm_per_percent_of_strain": 0.9}, "Mg": {"coordination": 3.9, "bond_A": 2.029, "bader_charge_e": 1.69, "born_charge_11_33_e": [1.83, 1.97], "shift_against_N_pm_per_MV_per_cm": 0.25, "shift_against_N_pm_per_percent_of_strain": 1.4}, "Si": {"coordination": 3.9, "bond_A": 1.769, "bader_charge_e": 3.15, "born_charge_11_33_e": [3.09, 3.17], "shift_against_N_pm_per_MV_per_cm": 0.17, "shift_against_N_pm_per_percent_of_strain": 0.61}, "N": {"coordination": 3.7, "bond_A": 1.87, "bader_charge_e": -2.47, "born_charge_11_33_e": [-2.52, -2.66]}}, "largest_shear_stress_that_the_held_shape_leaves_GPa": 0.7, "effective_polar_frequency_11_33_per_cm": [654, 606], "ions'_part_of_the_permittivity_33": {"linear": 4.95, "between fields of ±1 MV/cm": 4.95}, "with_the_ions_clamped": {"e33_C_per_m2": -0.42, "C33_GPa": 466}, "ions'_part_of_e33_C_per_m2": {"linear": 1.86, "between strains of ±0.5%": 1.86}}}}, "changes": {"from": "AlN, stress-free", "the wurtzite phase's static permittivity along c": {"r²SCAN+rVV10": 0.23, "r²SCAN": 0.24, "PBEsol": 0.27, "LDA": 0.25, "HSE06": 0.21, "methods_agree_on_the_sign": "yes"}, "the wurtzite phase's e33, in C/m²": {"r²SCAN+rVV10": -0.07, "r²SCAN": -0.07, "PBEsol": -0.08, "LDA": -0.06, "HSE06": -0.08, "methods_agree_on_the_sign": "yes"}, "the wurtzite phase's d33 with its plane clamped, in pm/V": {"r²SCAN+rVV10": 0.23, "r²SCAN": 0.2, "PBEsol": 0.24, "LDA": 0.28, "HSE06": 0.17, "methods_agree_on_the_sign": "yes"}, "the wurtzite phase's thickness coupling kt², in %": {"r²SCAN+rVV10": -0.1, "r²SCAN": -0.1, "PBEsol": -0.2, "LDA": 0.0, "HSE06": -0.3, "methods_agree_on_the_sign": "too close to tell"}, "the wurtzite phase's C33, in GPa": {"r²SCAN+rVV10": -36, "r²SCAN": -37, "PBEsol": -33, "LDA": -35, "HSE06": -36, "methods_agree_on_the_sign": "yes"}}, "r²SCAN+rVV10_structure_of_the_wurtzite_phase": {"cell_A": [[9.349, 0.0, 0.0], [0.0, 10.795, 0.0], [0.0, 0.0, 9.967]], "fractional_positions": {"Al": "0.9978 0.9952 0.9993; 0.1695 0.2480 0.0023; 0.0029 0.1640 0.2498; 0.0004 0.9980 0.5013; 0.1690 0.2508 0.5030; 0.0014 0.1661 0.7494; 0.1645 0.4163 0.7450; 0.9940 0.6668 0.2493; 0.1681 0.9170 0.2491; 0.0034 0.5005 0.5039; 0.9991 0.6663 0.7480; 0.1646 0.9129 0.7491; 0.3310 0.1635 0.2484; 0.4976 0.4190 0.2504; 0.4978 0.2498 0.5020; 0.3320 0.5019 0.0041; 0.5000 0.7461 0.9959; 0.5035 0.9212 0.2528; 0.5052 0.7540 0.5008; 0.5024 0.9128 0.7527; 0.8367 0.2520 0.9973; 0.6659 0.1682 0.2504; 0.6658 0.0022 0.5016; 0.8349 0.2470 0.5012; 0.6640 0.1704 0.7482; 0.8355 0.4171 0.7469; 0.6676 0.4988 0.9994; 0.8285 0.9193 0.2544; 0.6659 0.5001 0.5019; 0.8330 0.7538 0.5034; 0.6684 0.6659 0.7498; 0.8342 0.9206 0.7515", "Mg": "0.1660 0.4134 0.2481; 0.3357 0.9974 0.9909; 0.3347 0.9989 0.5022; 0.3369 0.1655 0.7486; 0.5019 0.4169 0.7484; 0.3349 0.6722 0.7457; 0.6654 0.0040 0.9955; 0.8273 0.7529 0.9947", "Si": "0.0012 0.4994 0.9998; 0.1698 0.7436 0.9997; 0.1577 0.7502 0.4997; 0.4990 0.2563 0.0034; 0.3352 0.6634 0.2502; 0.3270 0.4964 0.5049; 0.8342 0.4177 0.2498; 0.6688 0.6658 0.2559", "N": "0.9982 0.9955 0.1920; 0.1645 0.2396 0.1873; 0.0013 0.1658 0.4391; 0.1718 0.4238 0.4496; 0.0025 0.0013 0.6889; 0.1554 0.2555 0.6896; 0.0026 0.1658 0.9423; 0.1578 0.4218 0.9486; 0.9800 0.5022 0.1801; 0.1747 0.7400 0.1857; 0.0056 0.6668 0.4392; 0.1545 0.8972 0.4357; 0.9986 0.5019 0.6910; 0.1527 0.7508 0.6719; 0.0186 0.6542 0.9463; 0.1532 0.8924 0.9432; 0.3340 0.9950 0.2021; 0.5021 0.2551 0.1860; 0.3328 0.1793 0.4348; 0.4891 0.4286 0.4409; 0.3313 0.9847 0.7056; 0.5110 0.2479 0.6806; 0.3452 0.1857 0.9544; 0.4983 0.4146 0.9610; 0.3416 0.5140 0.1936; 0.5017 0.7361 0.2013; 0.3208 0.6634 0.4343; 0.5128 0.9103 0.4368; 0.3229 0.4988 0.6753; 0.5148 0.7502 0.6816; 0.3237 0.6672 0.9532; 0.5045 0.9007 0.9378; 0.6683 0.0044 0.2007; 0.8336 0.2639 0.1920; 0.6681 0.1724 0.4375; 0.8374 0.4188 0.4273; 0.6687 0.0033 0.6917; 0.8356 0.2517 0.6911; 0.6590 0.1919 0.9429; 0.8457 0.4240 0.9427; 0.6762 0.5039 0.1999; 0.8206 0.7457 0.2055; 0.6684 0.6634 0.4314; 0.8340 0.9173 0.4444; 0.6819 0.5050 0.6842; 0.8356 0.7504 0.6928; 0.6546 0.6546 0.9379; 0.8419 0.9236 0.9332"}}, "run_times": ["one phase's search with PET-MAD, and its r²SCAN+rVV10 relaxations in our DFT code, 2 runs (96 atoms): 197 to 294 s each on 4 vCPUs (AMD EPYC).", "r²SCAN+rVV10 relaxations and responses to fields and strains, for 1 phase, in our DFT code (96 atoms): 802 s on 16 vCPUs (AMD EPYC).", "the phases relaxed again in r²SCAN, in our DFT code, with steps from PET-MAD (96 atoms): 49 s on 8 vCPUs (AMD EPYC).", "r²SCAN relaxations and responses to fields and strains, for 1 phase, in our DFT code (96 atoms): 549 s on 16 vCPUs (AMD EPYC).", "the phases relaxed again in PBEsol, in our DFT code, with steps from PET-MAD (96 atoms): 34 s on 8 vCPUs (AMD EPYC).", "PBEsol relaxations and responses to fields and strains, for 1 phase, in our DFT code (96 atoms): 455 s on 16 vCPUs (AMD EPYC).", "the phases relaxed again in LDA, in our DFT code, with steps from PET-MAD (96 atoms): 36 s on 8 vCPUs (AMD EPYC).", "LDA relaxations and responses to fields and strains, for 1 phase, in our DFT code (96 atoms): 346 s on 16 vCPUs (AMD EPYC).", "HSE06 relaxations and responses to fields and strains, for 1 phase, in our DFT code (96 atoms): 126 s on one H200."]}